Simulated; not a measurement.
{"formula": "La2IrAu3Al4", "space_group": "P-4m2", "property": "optical response and colour of a metal", "method": {"name": "r²SCAN", "program": "dft", "known_error": "In our tests on 21 metals, its reflectance near 633 nm missed the measured one by 4 percentage points in the median, but by 19 to 28 in copper, TiN and AuAl₂, and in an earlier test by 38 in VN."}, "notes": ["The spectrum is that of independent particles, without local fields or spin–orbit coupling. The free electrons' damping isn't calculated, but taken as 0.1 eV. The transitions between bands are smeared by 0.1 eV, and their lifetimes, which would smooth peaks and dips, are left out.", "A reflectance is a flat surface's at normal incidence, and the colour is that of its mirror reflection in daylight. They and ε are means over polarisations. The film is free-standing and has that mean ε, and the sunlight is AM1.5G. The sphere is far smaller than the wavelength, and a value for a range is a mean over photon energy. The dip is the lowest clear local minimum from 390 to 750 nm, and its place is only rough.", "r²SCAN puts the filled d bands of Au too high, so any transitions from them begin too low, in a true metal by some tenths of an eV. r²SCAN misplaces the f levels of La, so the transitions from or to them are unreliable.", "The lowest plasmon is taken as the first energy at which ε₁ rises through zero with an ε₂ under 2, or under 5 if that zero is sharp. The strongest peak of energy loss can lie far higher. Over 8 eV ε₁ often grazes zero, so the plasmon can be many eV wide, and another zero could have counted. Its energy hasn't been tested against measurement."], "values": {"unscreened_plasma_energy_of_free_electrons_eV": 4.08, "least_unscreened_plasma_energy_over_polarisations_eV": 2.3, "polarisation_of_plasmon_and_onset": "across c", "lowest_plasmon_eV": 13.06, "interband_onset_eV": null, "reflectance_percent": {"450 nm": 51, "550 nm": 50, "633 nm": 53, "650 nm": 55}, "permittivity_at_633_nm": {"ε1": -3.1, "ε2": 14}, "dip_in_reflectance": {"wavelength_nm": 580, "reflectance_percent": 48}, "interband_ε2": {"0.5 eV": 78, "0.75 eV": 50, "1 eV": 33, "1.25 eV": 25, "1.5 eV": 17, "2 eV": 13, "3 eV": 7.8, "5 eV": 8.1}, "plasmonic_quality_−ε1/ε2_at_633_nm": 0.23, "colour_CIELAB": {"L*": 76, "a*": 0, "b*": -1, "C*": 1}, "sunlight_absorbed_by_an_opaque_piece_percent": 39, "daylight_through_a_10_nm_film_percent": 30, "width_of_hyperbolic_range_eV": 0.0, "absorption_of_a_small_sphere_in_water_um2_per_um3": {"400 to 700 nm": 22, "700 to 1350 nm": 6.3}, "mean_interband_ε2_from_800_to_2500_nm": 37}, "structure": {"cell": {"a": 4.388, "c": 10.514}, "sites": [["La", "2g", 0, 0.5, 0.2469], ["Ir", "1a", 0, 0, 0], ["Au", "1b", 0.5, 0.5, 0], ["Au", "2g", 0, 0.5, 0.6341], ["Al", "1c", 0.5, 0.5, 0.5], ["Al", "1d", 0, 0, 0.5], ["Al", "2g", 0, 0.5, 0.8785]], "relaxed_in": "r²SCAN", "starting_structure": "a calculated one from the Alexandria database"}, "ground_state": {"method": "r²SCAN", "program": "dft", "energy_above_hull_meV_per_atom": 45, "magnetic_order": "none"}, "notes_on_the_results": {"notes": ["The free electrons' plasma energy is 4.08 eV (4.7 across c and 2.3 along c). The plasmon is given for light polarised across c, where the crystal conducts best. That polarisation's ε₁ first rises through zero at 2.08 eV, but with an ε₂ of 15 that is too damped to count as a plasmon. The lowest zero that is sharp, or has little loss, is the plasmon at 13.06 eV.", "Up to 8 eV, the mean ε₂ of the transitions between bands has a local peak of 10 at 4.4 eV. For light polarised across c, the ε₂ of the transitions between bands is already over 1 at 0.3 eV, the lowest energy that is looked at, so no onset is given. A clear window, in which it stays under 1 just above the plasmon, is looked for only where the plasmon lies under 5 eV.", "At 633 nm, depending on the polarisation, it reflects 52% across c and 57% along c, a contrast of 5 points.", "Between 0.5 and 5 eV, a small sphere of it in water absorbs with its most prominent peak at 3.12 eV, where its cross-section for each volume is 40 μm² per μm³ and ε is −1.8 + 7.0i for the polarisation that absorbs most. By 5 eV that cross-section has risen further, to 62. The sphere's plasmon needs ε₁ near −3.5 and a small ε₂.", "From 2.85 eV to 3.28 eV, ε₁ is negative for one polarisation and positive for another, and that is the widest of several such stretches. But to count as hyperbolic it has to be larger in size than ε₂ in both, and no such range is 0.05 eV wide. Within that stretch it comes nearest at 3.16 eV, where ε is −1.3 + 6.9i across c and 1.6 + 8.6i along c."]}, "run_times": {"this_property": ["r²SCAN single point with independent-particle optics (10 atoms, 294 k-points, 147-point k-mesh for the optics, 145 bands, k·p interpolation between the k-points): 88 s on 4 vCPUs (AMD EPYC)."]}}